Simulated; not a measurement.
{"formula": "La8CoAl2", "space_group": "C2/m", "property": "magnetic moments under pressure", "method": {"name": "r²SCAN, from cells of slightly less and more volume with the shape and atoms relaxed, at 0 K", "program": "dft", "known_error": "In our tests of r²SCAN on three strongly magnetic metals, the net moment's fall with pressure was within 12% of the measured one in two of them, but three times too small in YFe₂, and in 29 crystals whose d ln m/d ln V was 1 or more, another meta-GGA found no magnetic order in half, and typically differed by a factor of two in the rest."}, "notes": ["The remaining notes are on the crystal's structure and ground state.", "r²SCAN puts the magnetic metals Cr, Fe and Co too low in energy beside many of their compounds, so one that has been made can seem unstable, most of all where that element is among its competing phases."], "caution": "The crystal's structure or ground state is in some doubt; see the notes after the results.", "structure": {"cell": {"a": 18.861, "b": 5.5, "c": 6.849, "beta": 112.06}, "sites": [["La", "4i", 0.0886, 0, 0.3864], ["La", "4i", 0.149, 0, 0.9231], ["La", "4i", 0.2851, 0, 0.7494], ["La", "4i", 0.4957, 0, 0.2139], ["Co", "2a", 0, 0, 0], ["Al", "4i", 0.327, 0, 0.3144]], "relaxed_in": "r²SCAN", "starting_structure": "a calculated one from the Alexandria database"}, "values": {"log_moment_slope_with_log_volume": 7.28, "hydrostatic_bulk_modulus_GPa": 39.9}, "ground_state": {"method": "r²SCAN", "program": "dft", "energy_above_hull_meV_per_atom": 30, "magnetic_order": "antiferromagnetic"}, "notes_on_the_results": {"notes": ["With 2% less and more volume (steps of 0.02 in ln V), and the shape and atoms relaxed, in the same magnetic order, the pressure changes by +0.83 and −0.77 GPa, which is a bulk modulus of 39.9 GPa. Each 1% of volume changes a by 0.39%, b by 0.31% and c by 0.30%, and the angles too.", "The integral of the spin density's size, which is 0.12 μB per atom, changes by −15.42% when squeezed and by +13.71% when stretched, so d ln m/d ln V is 7.28.", "The remaining notes are on the crystal's structure and ground state.", "DFT often gives a metal weak moments that the real one lacks, so this one's may not be real."]}, "run_times": {"this_property": ["r²SCAN relaxation in a fixed cell, 9 runs (22 atoms, 140 k-points, spin-polarised): from 3.6 min (3 steps) to 7.7 min (6 steps) on 16 vCPUs, summing to 48 min."]}}